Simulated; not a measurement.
{"formula": "SrCa2MgPd", "space_group": "P4/mmm", "property": "electric field gradients and quadrupole couplings", "method": {"name": "r²SCAN", "program": "our DFT code", "known_error": "In our tests on 74 crystals, none a known magnet or with a U, 83 quadrupole couplings lay typically 10% from the measured ones, but small ones can be far off, and in four salts with nearly degenerate d orbitals Fe's Mössbauer splittings were mostly 1.6 to 3 times too large."}, "notes": ["The gradients are for atoms at rest. Vzz is the tensor's principal value of largest size. A coupling is the size of eQVzz/h, for the isotope's tabulated quadrupole moment Q (Stone, IAEA, INDC(NDS)-0833, 2021).", "The gradient at Pd is what is left of large parts that cancel. In our repeats of gradients over 0.3 × 10²¹ V/m² that passed our other checks, our DFT code's and VASP's sizes differed by over a quarter at 3 of 36 sites of Pd and 12 of 55 of Pt.", "The gradients are those of the magnetic state, whose order, uneven filling of the orbitals or slight distortion can give a site a gradient or an asymmetry that the structure's symmetry forbids. Where it makes a site's atoms differ, the largest is given. An NQR line leaves out the hyperfine field of that order, which would split it.", "The remaining notes are on the crystal's structure and ground state.", "r²SCAN can give a metal moments that are too large, or that the real one lacks, and can choose the wrong order."], "caution": "Some of these results are doubtful; see the notes after them.", "values": {"sites": {"Sr": {"Vzz_1e21_V_per_m2": -0.94, "asymmetry": 0.0, "isotope": "87Sr", "quadrupole_coupling_size_MHz": 6.93, "highest_NQR_line_MHz": 1.16}, "Ca": {"Vzz_1e21_V_per_m2": -3.9, "asymmetry": 0.09, "isotope": "43Ca", "quadrupole_coupling_size_MHz": 3.85, "highest_NQR_line_MHz": 0.823}, "Mg": {"Vzz_1e21_V_per_m2": -2.87, "asymmetry": 0.0, "Vzz_axis": "along c (towards a neighbouring Pd)", "isotope": "25Mg", "quadrupole_coupling_size_MHz": 13.8, "highest_NQR_line_MHz": 4.15}, "Pd": {"Vzz_1e21_V_per_m2": -12.4, "asymmetry": 0.0, "isotope": "105Pd", "quadrupole_coupling_size_MHz": 197, "highest_NQR_line_MHz": 59.2}}}, "structure": {"cell": {"a": 5.593, "c": 5.386}, "sites": [["Sr", "1a", 0, 0, 0], ["Ca", "2e", 0, 0.5, 0.5], ["Mg", "1c", 0.5, 0.5, 0], ["Pd", "1d", 0.5, 0.5, 0.5]], "relaxed_in": "r²SCAN", "starting_structure": "a calculated one from the Alexandria database"}, "ground_state": {"method": "r²SCAN", "program": "our DFT code", "energy_above_hull_meV_per_atom": 86, "magnetic_order": "ferromagnetic"}, "notes_on_the_results": {"notes": ["At Sr, Ca and Pd, a coarser mesh of k-points may change the gradient by up to a quarter, or by 0.04 × 10²¹ V/m² where it is small."]}, "run_times": {"this_property": ["Our DFT code, r²SCAN single point with electric field gradients (5 atoms, 2,420 k-points, spin-polarised): 64 s on 16 vCPUs (Intel Xeon).", "Our DFT code, r²SCAN single point with electric field gradients (5 atoms, 1,024 k-points, spin-polarised): 4.0 min on 4 vCPUs (Intel Xeon).", "Together these used 33 vCPU-minutes."]}}